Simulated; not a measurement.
{"formula": "V4WIr5", "space_group": "P4/mmm", "property": "optical response and colour of a metal", "method": {"name": "r²SCAN", "program": "dft", "known_error": "In our tests on 21 metals, its reflectance near 633 nm missed the measured one by 4 percentage points in the median, but by 19 to 28 in copper, TiN and AuAl₂, and in an earlier test by 38 in VN."}, "notes": ["The spectrum is that of independent particles, without local fields or spin–orbit coupling. The free electrons' damping isn't calculated, but taken as 0.1 eV. The transitions between bands are smeared by 0.1 eV, and their lifetimes, which would smooth peaks and dips, are left out.", "A reflectance is a flat surface's at normal incidence, and the colour is that of its mirror reflection in daylight. They and ε are means over polarisations. The film is free-standing and has that mean ε, and the sunlight is AM1.5G. The sphere is far smaller than the wavelength, and a value for a range is a mean over photon energy.", "These are the figures of the magnetic order that is given, and can change much with that order. The plasma energy and colour can be far off if the moments are false.", "The lowest plasmon is taken as the first energy at which ε₁ rises through zero with an ε₂ under 2, or under 5 if that zero is sharp. The strongest peak of energy loss can lie far higher. Over 8 eV ε₁ often grazes zero, so the plasmon can be many eV wide, and another zero could have counted. Its energy hasn't been tested against measurement."], "caution": "The crystal's structure or ground state is in some doubt; see the notes after the results.", "values": {"unscreened_plasma_energy_of_free_electrons_eV": 6.48, "least_unscreened_plasma_energy_over_polarisations_eV": 5.73, "polarisation_of_plasmon_and_onset": "across c", "lowest_plasmon_eV": 13.02, "interband_onset_eV": null, "reflectance_percent": {"450 nm": 63, "550 nm": 60, "633 nm": 57, "650 nm": 57}, "permittivity_at_633_nm": {"ε1": 11, "ε2": 32}, "interband_ε2": {"0.5 eV": 30, "0.75 eV": 23, "1 eV": 23, "1.25 eV": 27, "1.5 eV": 28, "2 eV": 32, "3 eV": 28, "5 eV": 12}, "colour_CIELAB": {"L*": 82, "a*": -1, "b*": -3, "C*": 3}, "sunlight_absorbed_by_an_opaque_piece_percent": 37, "daylight_through_a_10_nm_film_percent": 11, "width_of_hyperbolic_range_eV": 0.0, "absorption_of_a_small_sphere_in_water_um2_per_um3": {"400 to 700 nm": 7.5, "700 to 1350 nm": 4.5}, "mean_interband_ε2_from_800_to_2500_nm": 25}, "structure": {"cell": {"a": 2.752, "c": 18.408}, "sites": [["V", "2g", 0, 0, 0.2048], ["V", "2g", 0, 0, 0.4016], ["W", "1a", 0, 0, 0], ["Ir", "1d", 0.5, 0.5, 0.5], ["Ir", "2h", 0.5, 0.5, 0.1057], ["Ir", "2h", 0.5, 0.5, 0.3042]], "relaxed_in": "r²SCAN", "starting_structure": "a calculated one from the Alexandria database"}, "ground_state": {"method": "r²SCAN", "program": "dft", "energy_above_hull_meV_per_atom": 44, "magnetic_order": "ferromagnetic", "kind_of_order_is_decided_in_this_method": false}, "notes_on_the_results": {"notes": ["The free electrons' plasma energy is 6.48 eV (6.8 across c and 5.7 along c). The plasmon is given for light polarised across c, where the crystal conducts best. That polarisation's ε₁ first rises through zero at 1.19 eV, but with an ε₂ of 30 that is too damped to count as a plasmon. The lowest zero that is sharp, or has little loss, is the plasmon at 13.02 eV.", "Up to 8 eV, the mean ε₂ of the transitions between bands has a local peak of 37 at 2.4 eV. For light polarised across c, the ε₂ of the transitions between bands is already over 1 at 0.3 eV, the lowest energy that is looked at, so no onset is given. A clear window, in which it stays under 1 just above the plasmon, is looked for only where the plasmon lies under 5 eV.", "At 633 nm, depending on the polarisation, it reflects 59% across c and 54% along c, a contrast of 4 points by the unrounded values.", "The absorption of a small sphere of it in water has no strong, clear peak between 0.5 and 5 eV, but rises to 42 μm² per μm³ by 5 eV. The sphere's plasmon needs ε₁ near −3.5 and a small ε₂.", "From 2.52 eV to 2.74 eV, ε₁ is negative for one polarisation and positive for another. But to count as hyperbolic it has to be larger in size than ε₂ in both, and no such range is 0.05 eV wide. Within that stretch it comes nearest at 2.66 eV, where ε is −2.0 + 34i across c and 2.0 + 35i along c.", "The remaining notes are on the crystal's structure and ground state.", "The magnetic order is undecided, since the lowest states are too close to rank with confidence. DFT often gives a metal weak moments that the real one lacks, so this one's may not be real."]}, "run_times": {"this_property": ["r²SCAN single point with independent-particle optics (10 atoms, 676 k-points, 338-point k-mesh for the optics, 174 bands, k·p interpolation between the k-points, spin-polarised): 76 s on 16 vCPUs (AMD EPYC)."]}}